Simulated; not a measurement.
{"formula": "AgNiInF6", "space_group": "P-31c", "property": "electric field gradients and quadrupole couplings", "method": {"name": "r²SCAN+U (U = 2.4 eV on Ni)", "program": "our DFT code", "known_error": "In our tests on 74 crystals, none a known magnet or with a U, 83 quadrupole couplings lay typically 10% from the measured ones, but small ones can be far off, and in four salts with nearly degenerate d orbitals Fe's Mössbauer splittings were mostly 1.6 to 3 times too large."}, "notes": ["The gradients are for atoms at rest. Vzz is the tensor's principal value of largest size. A coupling is the size of eQVzz/h, for the isotope's tabulated quadrupole moment Q (Stone, IAEA, INDC(NDS)-0833, 2021).", "Spin–orbit coupling is left out, which can move the gradients at and beside In. In our tests it moved some heavy elements' by next to nothing, and Bi's in Bi₂Se₃ by over half.", "The gradient at Ni is less sure than the known error says. In our repeats of gradients over 0.3 × 10²¹ V/m² that passed our other checks, our DFT code's and VASP's sizes differed by over a quarter at 17 of 48 sites of Ni and 12 of 44 of Ir, against 4% of all others.", "The gradients are those of the magnetic state, whose order, uneven filling of the orbitals or slight distortion can give a site a gradient or an asymmetry that the structure's symmetry forbids. Where it makes a site's atoms differ, the largest is given. An NQR line leaves out the hyperfine field of that order, which would split it.", "The remaining notes are on the crystal's structure and ground state.", "In our tests on five chlorides and bromides, the gap in r²SCAN with a U was up to 1.5 eV too narrow. We have tested no fluoride, whose gap may be several eV too narrow.", "r²SCAN+U can choose the wrong magnetic order, or give one to a crystal that really has none."], "caution": "The crystal's structure or ground state is in some doubt; see the notes after the results.", "values": {"sites": {"Ag": {"Vzz_1e21_V_per_m2": -0.03, "asymmetry": 0.0}, "Ni": {"Vzz_1e21_V_per_m2": 0.32, "asymmetry": 0.0, "isotope": "61Ni", "quadrupole_coupling_size_MHz": 1.27, "highest_NQR_line_MHz": 0.635}, "In": {"Vzz_1e21_V_per_m2": 5.74, "asymmetry": 0.0, "Vzz_axis": "along c", "isotope": "115In", "quadrupole_coupling_size_MHz": 107, "highest_NQR_line_MHz": 17.9}, "F": {"Vzz_1e21_V_per_m2": -7.79, "asymmetry": 0.48}}}, "structure": {"cell": {"a": 5.473, "c": 10.052}, "sites": [["Ag", "2b", 0, 0, 0], ["Ni", "2c", "1/3", "2/3", 0.25], ["In", "2d", "2/3", "1/3", 0.25], ["F", "12i", 0.0103, 0.3723, 0.1417]], "relaxed_in": "r²SCAN+U (U = 2.4 eV on Ni)", "starting_structure": "a calculated one from the Alexandria database"}, "ground_state": {"method": "r²SCAN+U", "program": "our DFT code", "energy_above_hull_meV_per_atom": 39, "magnetic_order": "antiferromagnetic", "kind_of_order_is_decided_in_this_method": false}, "notes_on_the_results": {"notes": ["By Löwdin's projections, In's p orbital along the axis of Vzz holds 0.30 electrons, and the two across it 0.34 each on average. These counts move charge from anions to cations, so they compare only between sites with like neighbours, and to about 0.03 electron. In our tests an imbalance of under 0.2 electron followed the gradient poorly.", "The remaining notes are on the crystal's structure and ground state.", "The magnetic order is undecided, since the lowest states are too close to rank with confidence.", "The gap depends on the order: in r²SCAN+U and on the same k-points, another state, with a net moment of 2.0 μB per formula unit, has a gap that is 0.06 eV narrower."]}, "run_times": {"this_property": ["Our DFT code, r²SCAN+U single point with electric field gradients (18 atoms, 196 k-points, spin-polarised): 41 s on 16 vCPUs (AMD EPYC).", "Our DFT code, r²SCAN+U single point (18 atoms, 196 k-points, spin-polarised): 36 s on 16 vCPUs (AMD EPYC).", "Together these used 21 vCPU-minutes."]}}